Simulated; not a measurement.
{"formula": "HfZrO4", "space_group": "P2_1", "property": "a dopant's or impurity's charge states, levels and formation energy", "of": {"defect": "Br on O's site", "site": ["O", "2a", 0.428, 0.1385, 0.3663]}, "series": ["Guests on O's site in HfZrO4 (P2_1)", "Br on O's site in different crystals"], "results": {"r²SCAN": {"method": {"name": "r²SCAN supercell at one k-point, searched from several starting structures in PBEsol, corrected for its size, and set against HSE06's band edges, with the energies of the states that are stable or nearly so from a larger supercell of 192 atoms", "program": "VASP 6.6.1 for the supercells and the alignment of the band edges, and our DFT code for the host's permittivities, gap in HSE06 and competing phases, with our own scripts for the search, the relaxations and the size correction", "known_error": "As it's run here, 16 levels of single donors were 0.12 eV from measured ones on average, or 39% of their mean depth. It gave no value for 4 more, which may be the harder ones. The tests of the method as it's run here weren't blind: the calculation, and our rules for which values count, were refined after results on those cases had been seen, though nothing was fitted to them. With earlier builds and no larger supercell, a blind test missed our pass mark on 20 donors, whose depths were 0.15 eV from measured ones on average (75% of the mean depth). Formation energies were checked only for 8 interstitial 3d metals in Si, and were 0.43 eV (16%) from measured ones on average, and mostly too low.", "formation_energies": "They are VASP's, all lowered by 0.12 eV, which is our DFT code's difference from it on single points at a charge of +1, each with its own elements. That is because VASP's PAW files here are lighter."}, "values": {"host_band_gap_in_HSE06_eV": 5.71, "stable_charges": [1, 0], "further_charges_may_be_stable": true, "transition_levels": [{"charges": "+1/0", "rests_on": "the carrier's orbital in the distorted cell without it, which avoids self-interaction", "above_valence_band_eV": 4.75, "below_conduction_band_eV": 0.95, "kind": "electron localised at the defect"}], "formation_energy_with_fermi_level_at_valence_band_top_eV": {"+1": -0.26, "0": 4.5}, "formation_energy_with_fermi_level_in_mid_gap_eV": 2.6, "growth_for_these_energies": {"favours_the_defect": "most", "chemical_potentials_from_elements_at_0_K_eV": {"Br": -1.94, "O": -5.3}, "in_equilibrium_with": ["the phases into which the crystal would decompose, in its place", "solid ZrBr₂ from our own calculations", "solid ZrO₂ from the Materials Project"]}, "unpaired_electrons": {"+1": 0, "0": 1}, "capture_of_a_carrier": {"charge_before": 0, "captures": "hole", "zero_phonon_line_eV": 4.75, "relaxation_energy_eV": 0.67, "mean_phonon_energy_meV": 68, "huang_rhys_factor": 9.8, "classical_barrier_to_nonradiative_capture_eV": 6.18, "emission_peak_if_radiative_eV": 4.08, "emission_width_at_300_K_eV": 0.54}}, "bader_charges": {"method": "Bader's partition of r²SCAN's density in our DFT code, on VASP's structures and spins, in units of e. They are usually much smaller than formal charges.", "by_the_cell's_charge": {"+1": {"guest": -0.58, "atom_that_it_replaces": -1.34, "nearest_neighbours": [{"element": "Hf", "count": 1, "mean_charge": 2.66, "in_the_perfect_crystal": 2.74}, {"element": "Zr", "count": 2, "mean_charge": 2.6, "in_the_perfect_crystal": 2.69}, {"element": "O", "count": 7, "mean_charge": -1.35, "in_the_perfect_crystal": -1.36}]}, "−2": {"guest": -0.62, "atom_that_it_replaces": -1.34, "nearest_neighbours": [{"element": "Hf", "count": 1, "mean_charge": 2.64, "in_the_perfect_crystal": 2.74}, {"element": "Zr", "count": 2, "mean_charge": 2.29, "in_the_perfect_crystal": 2.69}, {"element": "O", "count": 8, "mean_charge": -1.37, "in_the_perfect_crystal": -1.36}]}}}, "second_code": {"method": "Our DFT code repeated the stable states in r²SCAN as single points on VASP's structures and spins, with its own PAW files and its own energies of the elements. It then searched each for a lower electronic state, with the spin free and the atoms held. The structures, the band edges, any change in a larger supercell and any hydrogen-like estimate are taken from the first calculation, so those aren't checked. For a localised carrier only the closed shell at its structure was repeated, since its energy is taken from that.", "levels_above_valence_band": {"(+1/0)": {"VASP_eV": 4.75, "dft_eV": 4.77, "difference_as_percent_of_the_gap": 0.3}}, "formation_energy_from_the_elements_in_mid_gap": {"VASP_eV": 6.08, "dft_eV": 5.96, "difference_as_percent": -2.0}, "search_by_charge": {"+1": "It found no state more than 0.05 eV lower.", "−2": "It found no state more than 0.05 eV lower."}}}, "HSE06": {"method": {"name": "HSE06 supercell at one k-point, with the atoms relaxed from where r²SCAN left them after a search in PBEsol, and corrected for its size, with r²SCAN's changes of energy in a larger supercell of 192 atoms", "program": "Our DFT code, after the semilocal runs in VASP 6.6.1, with our own scripts for the search, the relaxations and the size correction", "known_error": "As it's run here, 19 levels of single donors were 0.10 eV from measured ones on average, or 32% of their mean depth. It gave no value for 1 more, which may be the harder ones. The tests of the method as it's run here weren't blind: the calculation, and our rules for which values count, were refined after results on those cases had been seen, though nothing was fitted to them. With an earlier build of VASP, no larger supercell and the atoms held, a blind test missed our pass mark on 20 donors, whose depths were 0.13 eV from measured ones on average (59% of the mean depth)."}, "values": {"host_band_gap_eV": 5.74, "stable_charges": [1, 0], "further_charges_may_be_stable": true, "transition_levels": [{"charges": "+1/0", "above_valence_band_eV": 5.0, "below_conduction_band_eV": 0.74}], "capture_of_a_carrier": {"charge_before": 0, "captures": "hole", "zero_phonon_line_eV": 5.0, "relaxation_energy_eV": 0.76, "mean_phonon_energy_meV": 70, "huang_rhys_factor": 10.9, "classical_barrier_to_nonradiative_capture_eV": 5.93, "emission_peak_if_radiative_eV": 4.24, "emission_width_at_300_K_eV": 0.58}}}, "DD-RSH-CAM": {"method": {"name": "DD-RSH-CAM supercell at one k-point, with the atoms relaxed from where r²SCAN left them after a search in PBEsol, and corrected for its size, with r²SCAN's changes of energy in a larger supercell of 192 atoms", "program": "Our DFT code, after the semilocal runs in VASP 6.6.1, with our own scripts for the search, the relaxations and the size correction", "known_error": "As it's run here, 20 levels of single donors were 0.15 eV from measured ones on average, or 50% of their mean depth, and mostly too deep. The tests of the method as it's run here weren't blind: the calculation, and our rules for which values count, were refined after results on those cases had been seen, though nothing was fitted to them. With an earlier build of VASP, no larger supercell and the atoms held, a blind test missed our pass mark on 17 donors, whose depths were 0.19 eV from measured ones on average (79% of the mean depth)."}, "values": {"host_band_gap_eV": 6.72, "stable_charges": [1, 0, -1], "further_charges_may_be_stable": true, "transition_levels": [{"charges": "+1/0", "above_valence_band_eV": 5.66, "below_conduction_band_eV": 1.06}, {"charges": "0/-1", "above_valence_band_eV": 5.69, "below_conduction_band_eV": 1.03}], "capture_of_a_carrier": {"charge_before": 0, "captures": "hole", "zero_phonon_line_eV": 5.66, "relaxation_energy_eV": 0.8, "mean_phonon_energy_meV": 71, "huang_rhys_factor": 11.2, "classical_barrier_to_nonradiative_capture_eV": 7.37, "emission_peak_if_radiative_eV": 4.86, "emission_width_at_300_K_eV": 0.6}}}}, "formation_energy_from_the_elements_in_mid_gap": {"about": "The guest comes from its element at 0 K, and any atom that it replaces returns to its own, so no compound limits their chemical potentials. The Fermi level is in the middle of HSE06's gap, and each method has its own lowest charge there. The elements have r²SCAN's structures and magnetic orders in each method, but for weak moments and moves worth under 0.05 eV, and any change that r²SCAN found in a larger supercell is added in each. Unless it's noted otherwise, the r²SCAN and rev-vdW-DF2 values are VASP's, shifted by our DFT code's difference from it on single points in r²SCAN. The HSE06 value comes from the same code and supercells as its levels, with no dispersion forces. The rev-vdW-DF2 value comes from single points in VASP on r²SCAN's structures and spins, at each charge within 0.5 eV of the lowest in r²SCAN. HSE06's and rev-vdW-DF2's formation energies haven't been checked against measurements.", "r²SCAN": {"program": "VASP, shifted towards our DFT code", "charge": 1, "energy_eV": 5.96}, "HSE06": {"program": "our DFT code", "charge": 1, "energy_eV": 5.74, "by_charge_with_fermi_level_at_valence_band_top_eV": {"+1": 2.87, "0": 7.87}}, "rev-vdW-DF2": {"program": "VASP, shifted towards our DFT code", "charge": 1, "energy_eV": 5.88}, "agreement": {"on_the_sign": "they agree", "spread_eV": 0.22, "spread_as_percent_of_the_mean_size": 4}}, "explaining_quantities": {"about": "These are for the first supercell, and the charges that came out stable, except those whose energy is only an estimate. Each functional relaxes from the last one's structure, and stops once it's predicted to gain under 8 meV more (16 in r²SCAN, after its first step), so distances may be a few hundredths of an Å off its own minimum, or still the last one's. One k-point can split bonds that should be equal, by as much as 6% for a soft centre in a narrow gap, and so a splitting of that size doesn't show a real distortion. A guest's move off its site may be false too. Orbitals are Kohn–Sham ones at the supercell's one k-point, which misses the band edges, and count from that functional's own valence-band top with no correction for the cell's charge, so they aren't transition levels. The nearest atoms needn't all be bonded.", "host_band_edges_on_r²SCAN's_structure_with_the_mean_potentials_aligned": {"r²SCAN": {"valence_band_top_eV": 0.0, "conduction_band_bottom_eV": 4.57}, "HSE06": {"valence_band_top_eV": -0.73, "conduction_band_bottom_eV": 4.98}}, "host_static_permittivity_in_r²SCAN_principal_values": [20.5, 24.6, 25.8], "r²SCAN": {"moments_and_shares": "within VASP's atomic spheres", "nearest_atoms_of_the_replaced_atom_Å": {"Zr": [2.04, 2.15], "Hf": [2.13], "O": [2.53]}, "by_charge": {"+1": {"no_atom_moved_in_this_functional": true, "nearest_atoms_Å": {"Zr": [2.46, 2.59, 3.04], "Hf": [2.51], "O": [2.61, 2.68, 2.74, 2.79, 2.82, 2.94, 2.95, 3.02]}, "guest_off_its_site_Å": 0.36, "largest_move_of_a_host_atom_Å": 0.5, "the_cell's_moment_μB": 0, "highest_filled_orbital": {"eV": 0.01, "percent_on_the_guest": 16}, "lowest_empty_orbital": {"eV": 4.37, "percent_on_the_guest": 1}}, "0": {"nearest_atoms_Å": {"Zr": [2.45, 2.58], "Hf": [2.51], "O": [2.63, 2.7, 2.77, 2.83, 2.86, 2.92, 3.0, 3.03]}, "guest_off_its_site_Å": 0.31, "largest_move_of_a_host_atom_Å": 0.52, "percent_of_the_trapped_carrier_on_the_guest": 1}, "-2": {"is_settled": false, "nearest_atoms_Å": {"Zr": [2.51, 2.6], "Hf": [2.54], "O": [2.68, 2.72, 2.8, 2.86, 2.87, 2.89, 3.02, 3.03, 3.11]}, "guest_off_its_site_Å": 0.28, "largest_move_of_a_host_atom_Å": 0.72, "the_cell's_moment_μB": 1, "moment_on_the_guest_μB": 0.0, "highest_filled_orbital": {"eV": 3.69, "percent_on_the_guest": 1}, "lowest_empty_orbital": {"eV": 4.49, "percent_on_the_guest": 0}}}}, "HSE06": {"moments_and_shares": "Hirshfeld's and Voronoi's, in our DFT code", "nearest_atoms_of_the_replaced_atom_Å": {"Zr": [2.04, 2.15], "Hf": [2.14], "O": [2.53]}, "by_charge": {"+1": {"nearest_atoms_Å": {"Zr": [2.45, 2.58], "Hf": [2.51], "O": [2.6, 2.68, 2.74, 2.81, 2.82, 2.94, 2.97, 3.01]}, "guest_off_its_site_Å": 0.35, "largest_move_of_a_host_atom_Å": 0.49, "the_cell's_moment_μB": 0, "highest_filled_orbital": {"eV": 0.08, "percent_on_the_guest": 20}, "lowest_empty_orbital": {"eV": 5.58, "percent_on_the_guest": 2}}, "0": {"nearest_atoms_Å": {"Zr": [2.44, 2.58], "Hf": [2.52], "O": [2.63, 2.7, 2.77, 2.83, 2.85, 2.92, 3.01, 3.02]}, "guest_off_its_site_Å": 0.31, "largest_move_of_a_host_atom_Å": 0.52, "the_cell's_moment_μB": 1, "moment_on_the_guest_μB": 0.04, "highest_filled_orbital": {"eV": 4.49, "percent_on_the_guest": 3}, "lowest_empty_orbital": {"eV": 5.66, "percent_on_the_guest": 0}}, "-2": {"is_settled": false, "nearest_atoms_Å": {"Zr": [2.51, 2.61], "Hf": [2.55], "O": [2.68, 2.71, 2.8, 2.86, 2.87, 2.88, 3.02, 3.03, 3.1]}, "guest_off_its_site_Å": 0.29, "largest_move_of_a_host_atom_Å": 0.69, "the_cell's_moment_μB": 1, "moment_on_the_guest_μB": 0.02, "highest_filled_orbital": {"eV": 4.18, "percent_on_the_guest": 2}, "lowest_empty_orbital": {"eV": 5.67, "percent_on_the_guest": 1}}, "-3": {"is_settled": false, "nearest_atoms_Å": {"Zr": [2.61], "Hf": [2.57], "O": [2.71, 2.71, 2.82, 2.86, 2.88, 2.89, 3.0, 3.08, 3.08]}, "guest_off_its_site_Å": 0.28, "largest_move_of_a_host_atom_Å": 0.72, "the_cell's_moment_μB": 0, "highest_filled_orbital": {"eV": 4.66, "percent_on_the_guest": 2}, "lowest_empty_orbital": {"eV": 5.69, "percent_on_the_guest": 0}}}}, "DD-RSH-CAM": {"moments_and_shares": "Hirshfeld's and Voronoi's, in our DFT code", "nearest_atoms_of_the_replaced_atom_Å": {"Zr": [2.03, 2.13], "Hf": [2.15], "O": [2.52]}, "by_charge": {"+1": {"nearest_atoms_Å": {"Zr": [2.46, 2.57], "Hf": [2.52], "O": [2.6, 2.67, 2.74, 2.8, 2.82, 2.94, 2.98, 3.01]}, "guest_off_its_site_Å": 0.37, "largest_move_of_a_host_atom_Å": 0.51, "the_cell's_moment_μB": 0, "highest_filled_orbital": {"eV": 0.15, "percent_on_the_guest": 25}, "lowest_empty_orbital": {"eV": 6.54, "percent_on_the_guest": 3}}, "0": {"nearest_atoms_Å": {"Zr": [2.44, 2.56], "Hf": [2.52], "O": [2.62, 2.7, 2.77, 2.82, 2.87, 2.91, 3.02, 3.02]}, "guest_off_its_site_Å": 0.31, "largest_move_of_a_host_atom_Å": 0.52, "the_cell's_moment_μB": 1, "moment_on_the_guest_μB": 0.04, "highest_filled_orbital": {"eV": 4.82, "percent_on_the_guest": 4}, "lowest_empty_orbital": {"eV": 6.66, "percent_on_the_guest": 0}}, "-1": {"nearest_atoms_Å": {"Zr": [2.61], "Hf": [2.55], "O": [2.66, 2.69, 2.79, 2.83, 2.85, 2.88, 3.02, 3.02, 3.1]}, "guest_off_its_site_Å": 0.32, "largest_move_of_a_host_atom_Å": 0.65, "the_cell's_moment_μB": 0, "highest_filled_orbital": {"eV": 4.09, "percent_on_the_guest": 1}, "lowest_empty_orbital": {"eV": 6.52, "percent_on_the_guest": 2}}, "-2": {"is_settled": false, "nearest_atoms_Å": {"Zr": [2.5, 2.6], "Hf": [2.57], "O": [2.68, 2.7, 2.8, 2.86, 2.87, 2.88, 3.02, 3.05, 3.09]}, "guest_off_its_site_Å": 0.31, "largest_move_of_a_host_atom_Å": 0.66, "the_cell's_moment_μB": 1, "moment_on_the_guest_μB": 0.03, "highest_filled_orbital": {"eV": 4.53, "percent_on_the_guest": 2}, "lowest_empty_orbital": {"eV": 6.67, "percent_on_the_guest": 1}}, "-3": {"is_settled": false, "nearest_atoms_Å": {"Zr": [2.5, 2.61], "Hf": [2.57], "O": [2.71, 2.71, 2.84, 2.86, 2.87, 2.89, 3.0, 3.08, 3.08]}, "guest_off_its_site_Å": 0.29, "largest_move_of_a_host_atom_Å": 0.68, "the_cell's_moment_μB": 0, "highest_filled_orbital": {"eV": 5.03, "percent_on_the_guest": 2}, "lowest_empty_orbital": {"eV": 6.67, "percent_on_the_guest": 0}}}}}, "structure": {"host": {"relaxed_in": "r²SCAN", "relaxed_by": "our DFT code", "cell": {"a": 5.051, "b": 5.078, "c": 5.266, "beta": 90.03}, "sites": [["Hf", "2a", 0.2324, 0, 0.032], ["Zr", "2a", 0.234, 0.501, 0.4687], ["O", "2a", 0.0368, 0.2497, 0.7328], ["O", "2a", 0.0386, 0.7501, 0.7708], ["O", "2a", 0.428, 0.1385, 0.3663], ["O", "2a", 0.4337, 0.6431, 0.1328]], "starting_structure": "an ordered model of a disordered alloy, made by putting other elements into a structure from the Materials Project or the Crystallography Open Database and relaxing it with the learned potential PET-OMat"}, "defect_in_r²SCAN": {"supercell_vectors_Å": [[-0.005, 0.0, 10.532], [10.099, 0.0, 5.265], [-0.002, 10.155, 5.266]], "the_16_nearest_atoms_from_the_guest_by_charge_Å": {"+1": [["Zr", 2.25, -0.52, 0.82], ["Hf", -1.04, -0.46, -2.23], ["Zr", -1.01, 2.36, 0.36], ["O", -2.24, 0.91, -0.98], ["O", 0.94, 0.24, 2.5], ["O", -1.9, 0.94, 1.74], ["O", 0.07, -2.33, -1.55], ["O", 0.97, -2.37, 1.19], ["O", 0.73, 0.31, -2.83], ["O", -2.29, -1.66, -0.84], ["O", 2.77, 0.83, -0.88], ["Zr", -0.83, -2.91, 0.28], ["O", -1.83, -1.65, 1.88], ["O", 0.78, 2.8, 1.23], ["O", 0.09, 2.84, -1.42], ["Zr", -3.21, -0.4, 0.65]], "0": [["Zr", 2.22, -0.59, 0.85], ["Hf", -1.09, -0.5, -2.21], ["Zr", -1.07, 2.32, 0.38], ["O", -2.29, 0.87, -0.96], ["O", 0.86, 0.22, 2.56], ["O", -1.96, 0.9, 1.74], ["O", 0.02, -2.38, -1.53], ["O", 0.93, -2.43, 1.2], ["O", 0.69, 0.25, -2.82], ["O", -2.33, -1.7, -0.82], ["O", 2.77, 0.81, -0.91], ["Zr", -0.87, -2.96, 0.3], ["O", 0.72, 2.78, 1.24], ["O", 0.03, 2.79, -1.41], ["O", -1.87, -1.69, 1.89], ["Zr", -3.26, -0.44, 0.66]], "-2, not settled": [["Zr", 2.28, -0.66, 0.81], ["Hf", -1.17, -0.49, -2.2], ["Zr", -1.15, 2.29, 0.44], ["O", -2.35, 0.86, -0.97], ["O", 0.86, 0.21, 2.57], ["O", -2.04, 0.87, 1.71], ["O", -0.08, -2.41, -1.53], ["O", 0.62, 0.27, -2.79], ["O", 0.87, -2.47, 1.22], ["O", 2.78, 0.84, -0.83], ["O", -2.37, -1.71, -0.8], ["O", -0.03, 2.79, -1.36], ["Zr", -0.9, -2.96, 0.32], ["O", 0.66, 2.78, 1.28], ["O", -1.89, -1.7, 1.91], ["O", 2.58, -1.78, -0.95]]}}}, "notes": {"on all the methods": ["Charges from +1 to −3 were calculated, in a supercell of 96 atoms whose images lie 10.5 Å apart. There, at one mean-value k-point, away from Γ, VASP relaxed 127 defect structures with PBEsol, and then, with r²SCAN, the best at each charge that the defect held. A relaxation stops, often at its first step in the second functional, once it is predicted to gain under 4 meV more in the first or 8 meV in the second (16 after its first step), and that gain is counted. One that runs out of steps may have up to 50 meV left. The size correction (after Kumagai and Oba) uses a static permittivity of 20 to 26 by axis. Of the structures in PBEsol, 48 began from random distortions on the reported site, at charges of +1, −1, −2 and −3. Where PBEsol left other forms near the best there, the lowest few were relaxed in r²SCAN too. That stage found no clearly lower state that is counted. Each of three sites of O had its own search through the charges. The numbers here are for the site O3, on which the defect costs least in r²SCAN, to within 0.05 eV, at a charge of 0. Of the four sites that O has, only three were calculated.", "The levels on the other sites are only for information, and are from r²SCAN's energies in the first supercell, counted from HSE06's valence-band top. On O2 it costs 0.80 eV more in mid-gap, and has (+1/0) at 4.80 eV; (0/−1) at 4.89 eV; (−1/−3) at 4.97 eV. On O1 it costs 0.81 eV more in mid-gap, and has (+1/0) at 4.53 eV; (0/−1) unsettled at 4.85 eV.", "Only the nearest neighbours are listed, so longer bonds may be left out.", "An element's sites are numbered in the order in which the structure lists them.", "Every value leaves out spin–orbit coupling, which in r²SCAN narrows the host's gap by 0.03 eV (1%).", "The host was relaxed with its symmetry kept. On a coarser k-mesh that both codes took, VASP's gap with the supercell's PAW files differs from our DFT code's in HSE06 by −0.027 eV (−0.5%), and in DD-RSH-CAM by −0.045 eV (−0.7%). The conduction-band bottom is set by our DFT code's gap, so depths below it from VASP's cells would change by as much against VASP's own.", "DD-RSH-CAM's share of exact exchange comes from the electronic permittivity in r²SCAN, and wasn't made self-consistent. Fitted to the screening in the random-phase approximation on r²SCAN's bands, its inverse range is 1.51 Å⁻¹.", "The search can still miss a lower structure. In 91 settled defects of a random sample, twelve further random starting structures at each charge that they held lowered the least energy at some Fermi level by over 0.1 eV in 11, in r²SCAN's first supercell. The median of those falls was 0.4 eV (17% of the gap), and the largest 1.9 eV. Counting unstable charges too, 27 of 424 states fell by over 0.1 eV. This record's values include no such further random structures.", "To scale any error here, 0.1 eV is 1.8% of this crystal's gap in HSE06. The tests and other runs of ours that the methods' notes cite mostly used earlier builds of the programs."], "on r²SCAN": ["Aligned by the mean electrostatic potential, HSE06's valence-band top lies 0.73 eV below r²SCAN's, and its conduction-band bottom 0.41 eV above r²SCAN's, whose gap is 4.57 eV with the supercell's settings. Unless it is said below, a deep level stays put while those edges move, so its depth changes by that edge's shift.", "With r²SCAN, VASP also relaxed the states that are stable or nearly so in a larger supercell, of 192 atoms whose images lie 14.3 Å apart, and corrected them likewise. That changed their energies by +0.03 eV at +1, −0.01 eV at 0 with the electron trapped, +0.18 eV at −1 and +0.14 eV at −2. The results include those changes, while the structures and the relaxation that follows a capture are the first cell's. Any other charge takes the change of the nearest one that was repeated without a trapped carrier. Counting from the valence-band top, the first cell alone gave (+1/0) at 4.79 eV; (0/−1) at 4.90 eV; (−1/−2) at 4.98 eV. Not all of that is settled.", "At the level (+1/0) the electron is localised on a single Zr (one with 1 Br and 6 O neighbours). Its energy is taken from the orbital that it fills, in the distorted cell with that orbital empty, since r²SCAN would spread it out, and moves with the conduction-band bottom from r²SCAN to HSE06.", "At a charge of +1, it has 2 Zr at 2.46 to 2.59 Å, 1 Hf at 2.51 Å and 7 O at 2.61 to 2.95 Å, where O had 2 Zr at 2.04 to 2.15 Å, 1 Hf at 2.14 Å and 7 O at 2.53 to 3.11 Å, and lies 0.4 Å off the site. At a charge of −2, with one unpaired electron and 77% of the atoms' spin on two Zr, it has 2 Zr at 2.51 to 2.60 Å, 1 Hf at 2.54 Å and 8 O at 2.68 to 3.03 Å, where O had 2 Zr at 2.04 to 2.15 Å, 1 Hf at 2.14 Å and 8 O at 2.53 to 3.11 Å, and lies 0.3 Å off the site, and one O atom has moved 0.7 Å off its site. At a charge of 0 the defect has the localised electron. 56% of its orbital is on one Zr, with 9% on another Zr nearby. The first Zr's 6 bonds to O, of 2.02 to 2.28 Å, change by between −0.01 and +0.08 Å, and its bond to Br, of 2.46 Å, hardly changes.", "These energies put the crystal 19 meV per atom above its competing phases of other formulas, which is within the functional's error, so it is taken as level with them, which narrows the chemical potentials' range or fixes them.", "At a charge of 0 the defect can capture a hole from the valence-band top, which frees 4.75 eV. The atoms then move, by 1.6 amu^½ Å in mass-weighted distance, and give 0.67 eV to phonons, so the emission peaks at 4.08 eV. Of that relaxation, 0.26 eV is the correction for the cell's size, mostly for the ions' polarisation beyond it. The motion and its forces are only those within the cell. By the forces that set off that motion, the phonons' mean energy is 68 meV, and so the Huang–Rhys factor is 9.8. That makes the band 0.51 eV wide at half its height in the cold, and 0.54 eV at 300 K. The two states' parabolas cross 6.2 eV up, which is the classical barrier to capture without light. Any error in HSE06's gap passes into these energies. Stiff modes rule the phonons' mean energy, so the Huang–Rhys factor is a lower bound. The hole is taken from its band's edge, though by this method it first traps itself in this crystal, by 0.58 eV, which would lower the zero-phonon line by as much. In our tests of an earlier version of this method in GaN, emission peaks were 0.15 to 0.9 eV too low, or 4 to 26% of its gap.", "At a charge of −1 the extra electrons spread widely from each of the search's usual starting structures that settled in PBEsol, whose conduction band lies too low. So four distorted starting structures were relaxed again at a k-point where that band lies 0.16 eV higher. The lowest structure that kept those electrons localised was relaxed in r²SCAN at the usual k-point, and kept them there too.", "At a charge of −2, but for the move of the conduction-band bottom to HSE06's, electrons are bound hardly more deeply than in the perfect crystal, if at all, and may lie on the host. So that charge isn't counted. By this method an electron also traps itself in the perfect crystal, by 0.38 eV, so no more than the rest of its depth binds it to the defect. Whether a charge more negative than 0 is stable isn't known, since that turns on an energy that this method can't give.", "These numbers aren't settled, and are only for information. With the Fermi level at the valence-band top, the formation energy came out at 9.59 eV at a charge of −1 and 14.52 eV at −2. Counted from the valence-band top, the runs put the level (0/−2) at 5.01 eV.", "Br₂ and O₂ are taken as no richer than at 1000 K and 1 bar, and all else is at 0 K. With the Fermi level less than 0.26 eV above the valence-band top its energy is below zero, so it would form until it had pushed the Fermi level back.", "The supercell's shape and volume were held, and the strain around this Br reaches its images, so the formation energies may be too high or too low.", "HSE06 often makes so wide a gap too narrow, by a few tenths of an eV or, in the widest, by over 2 eV, so levels may lie further from one edge or both than is given, and one just inside the true gap may be missed. The edges' error also passes into the formation energies of charged states, and of those with a shallow or localised carrier.", "The chemical potentials rest on energies at 0 K in r²SCAN, by our DFT code, of the elements, the host and any competing phases, each relaxed within its symmetry and searched for lower magnetic states in small cells. Those phases were picked from lists of known and predicted crystals by earlier calculations and learned potentials' estimates, so one may have been missed. Unmeasured cells that seem to be only the host with a little of the guest weren't counted.", "The formation energy depends only on the difference between the two chemical potentials, and other pairs may give the same.", "Between the charges +1 and −2 this Br's Bader charge changes by only 0.04 e, so the carriers that make that difference probably lie mostly on the host's atoms."], "on HSE06": ["Our DFT code then relaxed the perfect cell and six of the defect's structures in HSE06, on the same lattice. The perfect cell's atoms moved by up to 0.02 Å, which gained 0.13 eV, and the defect's structures were given the same moves beforehand. The valence-band top and the gap of 5.74 eV are HSE06's by our DFT code for the crystal's own cell, whose atoms were relaxed likewise, but on a k-mesh and with its symmetry kept. That widened the gap by 0.03 eV.", "The study in r²SCAN has these doubts. At a charge of −2, but for the move of the conduction-band bottom to HSE06's, electrons are bound hardly more deeply than in the perfect crystal, if at all, and may lie on the host. So that charge isn't counted. By this method an electron also traps itself in the perfect crystal, by 0.38 eV, so no more than the rest of its depth binds it to the defect. Whether a charge more negative than 0 is stable isn't known, since that turns on an energy that this method can't give. The hybrid started only from its structures, so a level beside a charge of −2 isn't settled here either.", "A charge more negative than −1 would be unusual for this defect, and isn't counted. Its last electrons may be trapped on the host's atoms beside it.", "At each structure's end our DFT code searched for a lower electronic state, with the net spin free. The atoms were held in that search, so it can miss a state that is lower only once they have moved. For the states that count it found none more than 0.03 eV lower.", "With r²SCAN, VASP also relaxed the states that are stable or nearly so in a larger supercell, of 192 atoms whose images lie 14.3 Å apart, and corrected them likewise. That changed their energies by +0.03 eV at +1, −0.01 eV at 0, +0.18 eV at −1 and +0.14 eV at −2. HSE06 wasn't run in that cell, and its energies at those charges are given the same changes. Any other charge takes the change of the nearest one that was repeated without a trapped carrier. Where its own electron is spread and not trapped, that state takes the change of the one without it.", "As the Fermi level rises through the gap, the defect's charge seems to go from +1 to 0, then −2, then −3. (+1/0) lies 5.00 eV above the valence-band top and 0.74 eV below the conduction-band bottom. (0/−2) isn't settled, and came out 5.07 eV above the valence-band top and 0.67 eV below the conduction-band bottom. It takes more than one electron at once, but there the charge −1 lies 0.00 eV higher, so near that a negative U isn't shown. (−2/−3) isn't settled, and came out 5.53 eV above the valence-band top and 0.21 eV below the conduction-band bottom.", "Counting from the valence-band top, the study from r²SCAN's energies, in HSE06's gap of 5.71 eV on r²SCAN's structure, has (+1/0) at 4.75 eV; (0/−2) at 5.01 eV. That study's energy at a charge of 0 isn't plain r²SCAN's, whose self-interaction tends to spread a carrier. The trapped electron's energy is taken from its orbital, as calculated in the same structure without that carrier. Not all of that study's levels are settled.", "At a charge of +1, it has 2 Zr at 2.45 to 2.58 Å, 1 Hf at 2.51 Å and 7 O at 2.60 to 2.97 Å, where O had 2 Zr at 2.03 to 2.15 Å, 1 Hf at 2.15 Å and 7 O at 2.53 to 3.13 Å, and lies 0.3 Å off the site. At a charge of 0, with one unpaired electron and 49% of the atoms' spin on one Zr, it has 2 Zr at 2.44 to 2.58 Å, 1 Hf at 2.52 Å and 6 O at 2.63 to 2.92 Å, where O had 2 Zr at 2.03 to 2.15 Å, 1 Hf at 2.15 Å and 6 O at 2.53 to 2.98 Å, and lies 0.3 Å off the site. At a charge of −2, with one unpaired electron and 67% of the atoms' spin on two Zr, it has 2 Zr at 2.51 to 2.61 Å, 1 Hf at 2.55 Å and 8 O at 2.68 to 3.03 Å, where O had 2 Zr at 2.03 to 2.15 Å, 1 Hf at 2.15 Å and 8 O at 2.53 to 3.13 Å, and lies 0.3 Å off the site.", "The defect's own relaxation in HSE06 gained 0.01 eV at +1, 0.01 eV at 0, 0.02 eV at −1, 0.03 eV at −2 and 0.06 eV at −3. With self-interaction taken out, the study in r²SCAN traps an electron 0.95 eV from the conduction-band bottom, at a charge of 0. Methods can differ by half an eV or more on such a carrier, even on one structure.", "At a charge of 0 the defect can capture a hole from the valence-band top, which frees 5.00 eV. The atoms then move, by 1.6 amu^½ Å in mass-weighted distance, and give 0.76 eV to phonons, so the emission peaks at 4.24 eV. Of that relaxation, 0.26 eV is the correction for the cell's size, mostly for the ions' polarisation beyond it. The motion and its forces are only those within the cell. By the forces that set off that motion, the phonons' mean energy is 70 meV, and so the Huang–Rhys factor is 11. That makes the band 0.54 eV wide at half its height in the cold, and 0.58 eV at 300 K. The two states' parabolas cross 5.9 eV up, which is the classical barrier to capture without light. Any error in HSE06's gap passes into these energies. Stiff modes rule the phonons' mean energy, so the Huang–Rhys factor is a lower bound. This hybrid's light, as it's calculated here, wasn't checked against measurement.", "That near the conduction-band bottom, and at so high a charge, (−2/−3) may not lie in the gap at all, given the error of the correction for the cell's size. At a charge of −1 the extra electrons spread widely from each of the search's usual starting structures that settled in PBEsol, whose conduction band lies too low. So four distorted starting structures were relaxed again at a k-point where that band lies 0.16 eV higher. The lowest structure that kept those electrons localised was relaxed in r²SCAN at the usual k-point, and kept them there too.", "HSE06 often makes so wide a gap too narrow, by a few tenths of an eV or, in the widest, by over 2 eV, so levels may lie further from one edge or both than is given, and one just inside the true gap may be missed."], "on DD-RSH-CAM": ["Our DFT code then relaxed the perfect cell and six of the defect's structures in DD-RSH-CAM, on the same lattice. The perfect cell's atoms moved by up to 0.06 Å, which gained 0.25 eV, and the defect's structures were given the same moves beforehand. The valence-band top and the gap of 6.72 eV are DD-RSH-CAM's by our DFT code for the crystal's own cell, whose atoms were relaxed likewise, but on a k-mesh and with its symmetry kept. That widened the gap by 0.06 eV. DD-RSH-CAM's share of exact exchange falls from 100% at short range to 20% at long range, which is the inverse of the crystal's electronic permittivity, and is half way between at 0.3 Å. Where a band edge is made of d levels whose shell isn't full, DD-RSH-CAM's gap can be far too wide: by 1 to 3 eV in the monoxides from MnO to NiO (Liu et al., 2020, J. Phys.: Condens. Matter 32, 015502). In our tests it is 0.7 eV too wide in TiO₂, whose shell is empty, and in LiCoO₂, whose cobalt has no moment, it is 6.5 eV where HSE06 gives 4.2.", "The study in r²SCAN has these doubts. At a charge of −2, but for the move of the conduction-band bottom to HSE06's, electrons are bound hardly more deeply than in the perfect crystal, if at all, and may lie on the host. So that charge isn't counted. By this method an electron also traps itself in the perfect crystal, by 0.38 eV, so no more than the rest of its depth binds it to the defect. Whether a charge more negative than 0 is stable isn't known, since that turns on an energy that this method can't give. The hybrid started only from its structures, so a level beside a charge of −2 isn't settled here either.", "A charge more negative than −1 would be unusual for this defect, and isn't counted. Its last electrons may be trapped on the host's atoms beside it.", "At each structure's end our DFT code searched for a lower electronic state, with the net spin free. The atoms were held in that search, so it can miss a state that is lower only once they have moved. For the states that count it found none more than 0.03 eV lower.", "With r²SCAN, VASP also relaxed the states that are stable or nearly so in a larger supercell, of 192 atoms whose images lie 14.3 Å apart, and corrected them likewise. That changed their energies by +0.03 eV at +1, −0.01 eV at 0, +0.18 eV at −1 and +0.14 eV at −2. DD-RSH-CAM wasn't run in that cell, and its energies at those charges are given the same changes. Any other charge takes the change of the nearest one that was repeated without a trapped carrier. Where its own electron is spread and not trapped, that state takes the change of the one without it.", "As the Fermi level rises through the gap, the defect's charge seems to go from +1 to 0, then −1, then −2, then −3. (+1/0) lies 5.66 eV above the valence-band top and 1.06 eV below the conduction-band bottom. (0/−1) lies 5.69 eV above the valence-band top and 1.03 eV below the conduction-band bottom. (−1/−2) isn't settled, and came out 5.73 eV above the valence-band top and 0.99 eV below the conduction-band bottom. (−2/−3) isn't settled, and came out 6.20 eV above the valence-band top and 0.52 eV below the conduction-band bottom.", "Counting from the valence-band top, the study from r²SCAN's energies, in HSE06's gap of 5.7 eV, has (+1/0) at 4.75 eV; (0/−2) at 5.01 eV. That puts (+1/0) 0.95 eV and (0/−2) 0.69 eV below HSE06's conduction-band bottom. That study's energy at a charge of 0 isn't plain r²SCAN's, whose self-interaction tends to spread a carrier. The trapped electron's energy is taken from its orbital, as calculated in the same structure without that carrier. Not all of that study's levels are settled.", "At a charge of +1, it has 2 Zr at 2.46 to 2.57 Å, 1 Hf at 2.52 Å and 7 O at 2.60 to 2.98 Å, where O had 2 Zr at 2.03 to 2.13 Å, 1 Hf at 2.16 Å and 7 O at 2.53 to 3.15 Å, and lies 0.4 Å off the site. At a charge of 0, with one unpaired electron and 52% of the atoms' spin on one Zr, it has 2 Zr at 2.44 to 2.56 Å, 1 Hf at 2.52 Å and 6 O at 2.62 to 2.91 Å, where O had 2 Zr at 2.03 to 2.13 Å, 1 Hf at 2.16 Å and 6 O at 2.53 to 2.99 Å, and lies 0.3 Å off the site. At a charge of −2, with one unpaired electron and 67% of the atoms' spin on two Zr, it has 2 Zr at 2.50 to 2.60 Å, 1 Hf at 2.57 Å and 8 O at 2.68 to 3.05 Å, where O had 2 Zr at 2.03 to 2.13 Å, 1 Hf at 2.16 Å and 8 O at 2.53 to 3.15 Å, and lies 0.3 Å off the site. At a charge of −3, it has 2 Zr at 2.50 to 2.61 Å, 1 Hf at 2.57 Å and 7 O at 2.71 to 3.00 Å, where O had 2 Zr at 2.03 to 2.13 Å, 1 Hf at 2.16 Å and 7 O at 2.53 to 2.99 Å, and lies 0.3 Å off the site.", "The defect's own relaxation in DD-RSH-CAM gained 0.04 eV at +1, 0.04 eV at 0, 0.08 eV at −1, 0.10 eV at −2 and 0.16 eV at −3. With self-interaction taken out, the study in r²SCAN traps an electron 0.95 eV from the conduction-band bottom, at a charge of 0. Methods can differ by half an eV or more on such a carrier, even on one structure.", "At a charge of 0 the defect can capture a hole from the valence-band top, which frees 5.66 eV. The atoms then move, by 1.6 amu^½ Å in mass-weighted distance, and give 0.80 eV to phonons, so the emission peaks at 4.86 eV. Of that relaxation, 0.26 eV is the correction for the cell's size, mostly for the ions' polarisation beyond it. The motion and its forces are only those within the cell. By the forces that set off that motion, the phonons' mean energy is 71 meV, and so the Huang–Rhys factor is 11. That makes the band 0.56 eV wide at half its height in the cold, and 0.60 eV at 300 K. The two states' parabolas cross 7.4 eV up, which is the classical barrier to capture without light. Any error in DD-RSH-CAM's gap passes into these energies. Stiff modes rule the phonons' mean energy, so the Huang–Rhys factor is a lower bound. This hybrid's light, as it's calculated here, wasn't checked against measurement.", "At a charge of −1 the extra electrons spread widely from each of the search's usual starting structures that settled in PBEsol, whose conduction band lies too low. So four distorted starting structures were relaxed again at a k-point where that band lies 0.16 eV higher. The lowest structure that kept those electrons localised was relaxed in r²SCAN at the usual k-point, and kept them there too.", "The charge 0 is stable by only 0.02 eV, which is within this method's error, so it may not be stable at all."]}, "run_times": ["HSE06 single point, with a search for lower states, in our DFT code, 2 runs (96 atoms): 448 to 774 s each on 8 vCPUs (AMD EPYC, Intel Xeon).", "HSE06 relaxation, with a search for lower states, in our DFT code, 7 runs (96 atoms): 505 to 8,565 s each on 8 vCPUs (AMD EPYC, Intel Xeon).", "HSE06 band edges of the host in our DFT code (12 atoms): 17 s on 16 vCPUs (AMD EPYC).", "HSE06 relaxation of the host's own cell in our DFT code (12 atoms): 60 s on 8 vCPUs (Intel Xeon).", "HSE06 band edges of the host in our DFT code (12 atoms): 54 s on 8 vCPUs (Intel Xeon).", "DD-RSH-CAM single point, with a search for lower states, in our DFT code, 2 runs (96 atoms): 453 to 1,252 s each on 8 vCPUs (AMD EPYC).", "DD-RSH-CAM relaxation, with a search for lower states, in our DFT code, 7 runs (96 atoms): 1,147 to 8,760 s each on 8 vCPUs (AMD EPYC, Intel Xeon).", "DD-RSH-CAM band edges of the host in our DFT code (12 atoms): 31 s on 16 vCPUs (AMD EPYC).", "DD-RSH-CAM relaxation of the host's own cell in our DFT code (12 atoms): 119 s on 8 vCPUs (AMD EPYC).", "DD-RSH-CAM band edges of the host in our DFT code (12 atoms): 67 s on 8 vCPUs (AMD EPYC).", "HSE06 single point of a reference in our DFT code, 2 runs (2 to 4 atoms): 10 to 15 s each on 8 vCPUs (AMD EPYC).", "r²SCAN single point, with a search for lower states, in our DFT code, 4 runs (96 atoms): 56 to 594 s each on 8 vCPUs (AMD EPYC, Intel Xeon).", "r²SCAN single point of a reference in our DFT code, 2 runs (2 to 4 atoms): 4 to 9 s each on 8 vCPUs (AMD EPYC, Intel Xeon)."]}